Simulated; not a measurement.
{"formula": "C15H11N3O4S", "space_group": "P2_1", "property": "electric field gradients and quadrupole couplings", "method": {"name": "r²SCAN+rVV10", "program": "dft", "known_error": "In our tests on 74 crystals, 83 quadrupole couplings of various elements lay typically 10% from the measured ones, and within 25% four times in five, though small ones can be far off."}, "notes": ["The gradients are for atoms at rest. Vzz is the tensor's principal value of largest size. A coupling is the size of eQVzz/h, for the isotope's tabulated quadrupole moment Q (Stone, IAEA, INDC(NDS)-0833, 2021). A site's number counts its element's sites in the structure's order.", "Our tests had no ²H, and no ¹⁴N in a molecule. Where water or a CH₃, NH₃ or NH₄ group turns, a measured coupling is an average, and can be far smaller."], "caution": "The crystal's structure or ground state is in some doubt; see the notes after the results.", "structure": {"cell": {"a": 4.916, "b": 20.095, "c": 6.859, "beta": 99.56}, "sites": [["C", "2a", 0.0011, 0, 0.4636], ["C", "2a", -0.0226, 0.2495, 0.6263], ["C", "2a", 0.0121, 0.4649, 0.7117], ["C", "2a", 0.0684, 0.2682, 0.4557], ["C", "2a", 0.0891, 0.1937, 0.7341], ["C", "2a", 0.1878, 0.9171, 0.2756], ["C", "2a", 0.2126, 0.9857, 0.6199], ["C", "2a", 0.2706, 0.2296, 0.3834], ["C", "2a", 0.2864, 0.1552, 0.6673], ["C", "2a", 0.3516, 0.6468, 0.7449], ["C", "2a", 0.3977, 0.902, 0.4313], ["C", "2a", 0.3778, 0.1712, 0.4868], ["C", "2a", 0.3724, 0.2456, 0.2087], ["C", "2a", 0.4099, 0.9368, 0.607], ["C", "2a", 0.4385, 0.7044, 0.8548], ["H", "2a", -0.0158, 0.3114, 0.3718], ["H", "2a", 0.0244, 0.1808, 0.8725], ["H", "2a", 0.1516, 0.5379, 0.5214], ["H", "2a", 0.1832, 0.7774, 0.3199], ["H", "2a", 0.1717, 0.4748, 0.837], ["H", "2a", 0.2056, 0.6132, 0.7968], ["H", "2a", 0.3006, 0.2904, 0.1276], ["H", "2a", 0.3567, 0.7157, 0.9881], ["H", "2a", 0.3943, 0.5896, 0.2475], ["H", "2a", 0.4297, 0.4267, 0.268], ["H", "2a", 0.4516, 0.3642, 0.5861], ["O", "2a", 0.0219, 0.5564, 0.1349], ["O", "2a", 0.0148, 0.392, 0.0446], ["O", "2a", 0.3692, 0.8431, 0.0742], ["O", "2a", 0.4288, 0.0018, 0.9889], ["N", "2a", 0.18, 0.8816, 0.0886], ["N", "2a", 0.4145, 0.102, 0.7811], ["N", "2a", 0.4365, 0.6306, 0.5789], ["S", "2a", 0.2478, 0.0354, 0.8349]], "relaxed_in": "r²SCAN+rVV10", "starting_structure": "a measured one from the Crystallography Open Database"}, "values": {"sites": {"C1": {"Vzz_1e21_V_per_m2": 3.24, "asymmetry": 0.31}, "C2": {"Vzz_1e21_V_per_m2": 2.9, "asymmetry": 0.19}, "C3": {"Vzz_1e21_V_per_m2": 3.62, "asymmetry": 0.33}, "C4": {"Vzz_1e21_V_per_m2": 2.77, "asymmetry": 0.28}, "C5": {"Vzz_1e21_V_per_m2": 2.75, "asymmetry": 0.11}, "C6": {"Vzz_1e21_V_per_m2": -3.18, "asymmetry": 0.56}, "C7": {"Vzz_1e21_V_per_m2": -2.4, "asymmetry": 0.53}, "C8": {"Vzz_1e21_V_per_m2": 2.8, "asymmetry": 0.15}, "C9": {"Vzz_1e21_V_per_m2": -2.86, "asymmetry": 0.23}, "C10": {"Vzz_1e21_V_per_m2": 3.26, "asymmetry": 0.44}, "C11": {"Vzz_1e21_V_per_m2": 3.21, "asymmetry": 0.22}, "C12": {"Vzz_1e21_V_per_m2": 2.12, "asymmetry": 0.73}, "C13": {"Vzz_1e21_V_per_m2": 3.69, "asymmetry": 0.18}, "C14": {"Vzz_1e21_V_per_m2": 3.13, "asymmetry": 0.27}, "C15": {"Vzz_1e21_V_per_m2": 2.94, "asymmetry": 0.19}, "H1": {"Vzz_1e21_V_per_m2": 2.8, "asymmetry": 0.07, "isotope": "2H", "quadrupole_coupling_size_MHz": 0.194, "highest_NQR_line_MHz": 0.149}, "H2": {"Vzz_1e21_V_per_m2": 2.9, "asymmetry": 0.07, "isotope": "2H", "quadrupole_coupling_size_MHz": 0.201, "highest_NQR_line_MHz": 0.154}, "H3": {"Vzz_1e21_V_per_m2": 2.62, "asymmetry": 0.06, "isotope": "2H", "quadrupole_coupling_size_MHz": 0.181, "highest_NQR_line_MHz": 0.139}, "H4": {"Vzz_1e21_V_per_m2": 2.89, "asymmetry": 0.06, "isotope": "2H", "quadrupole_coupling_size_MHz": 0.2, "highest_NQR_line_MHz": 0.153}, "H5": {"Vzz_1e21_V_per_m2": 2.74, "asymmetry": 0.04, "isotope": "2H", "quadrupole_coupling_size_MHz": 0.189, "highest_NQR_line_MHz": 0.144}, "H6": {"Vzz_1e21_V_per_m2": 2.75, "asymmetry": 0.08, "isotope": "2H", "quadrupole_coupling_size_MHz": 0.19, "highest_NQR_line_MHz": 0.146}, "H7": {"Vzz_1e21_V_per_m2": 2.8, "asymmetry": 0.04, "isotope": "2H", "quadrupole_coupling_size_MHz": 0.193, "highest_NQR_line_MHz": 0.147}, "H8": {"Vzz_1e21_V_per_m2": 2.93, "asymmetry": 0.05, "isotope": "2H", "quadrupole_coupling_size_MHz": 0.203, "highest_NQR_line_MHz": 0.155}, "H9": {"Vzz_1e21_V_per_m2": 3.19, "asymmetry": 0.2, "isotope": "2H", "quadrupole_coupling_size_MHz": 0.22, "highest_NQR_line_MHz": 0.176}, "H10": {"Vzz_1e21_V_per_m2": 2.78, "asymmetry": 0.06, "isotope": "2H", "quadrupole_coupling_size_MHz": 0.192, "highest_NQR_line_MHz": 0.147}, "H11": {"Vzz_1e21_V_per_m2": 2.83, "asymmetry": 0.04, "isotope": "2H", "quadrupole_coupling_size_MHz": 0.196, "highest_NQR_line_MHz": 0.149}, "O1": {"Vzz_1e21_V_per_m2": 11.8, "asymmetry": 0.14, "isotope": "17O", "quadrupole_coupling_size_MHz": 7.28, "highest_NQR_line_MHz": 2.18}, "O2": {"Vzz_1e21_V_per_m2": -22.3, "asymmetry": 0.65, "isotope": "17O", "quadrupole_coupling_size_MHz": 13.8, "highest_NQR_line_MHz": 3.87}, "O3": {"Vzz_1e21_V_per_m2": -22.3, "asymmetry": 0.64, "isotope": "17O", "quadrupole_coupling_size_MHz": 13.8, "highest_NQR_line_MHz": 3.88}, "O4": {"Vzz_1e21_V_per_m2": 11.6, "asymmetry": 0.18, "isotope": "17O", "quadrupole_coupling_size_MHz": 7.17, "highest_NQR_line_MHz": 2.14}, "N1": {"Vzz_1e21_V_per_m2": -2.49, "asymmetry": 0.06, "Vzz_axis": "at 61° to its shortest bond (to O)", "isotope": "14N", "quadrupole_coupling_size_MHz": 1.23, "highest_NQR_line_MHz": 0.939}, "N2": {"Vzz_1e21_V_per_m2": -9.47, "asymmetry": 0.39, "Vzz_axis": "at 72° to the line to its nearest atom, an H", "isotope": "14N", "quadrupole_coupling_size_MHz": 4.68, "highest_NQR_line_MHz": 3.96}, "N3": {"Vzz_1e21_V_per_m2": -9.23, "asymmetry": 0.21, "Vzz_axis": "at 56° to its shortest bond (to C)", "isotope": "14N", "quadrupole_coupling_size_MHz": 4.56, "highest_NQR_line_MHz": 3.66}, "S": {"Vzz_1e21_V_per_m2": 4.05, "asymmetry": 0.13, "isotope": "33S", "quadrupole_coupling_size_MHz": 6.79, "highest_NQR_line_MHz": 3.41}}}, "ground_state": {"method": "r²SCAN+rVV10", "program": "dft", "energy_above_hull_meV_per_atom": 344, "magnetic_order": "none"}, "notes_on_the_results": {"notes": ["By Löwdin's projections, N1's p orbital along the axis of Vzz holds 1.13 electrons, and the two across it 1.05 each on average; N2's p orbital along the axis of Vzz holds 1.71 electrons, and the two across it 1.25 each on average; N3's p orbital along the axis of Vzz holds 1.61 electrons, and the two across it 1.15 each on average. These counts move charge from anions to cations, so they compare only between sites with like neighbours, and to about 0.03 electron. In our tests such counts followed large changes of a gradient, but not always those of about 10%.", "The remaining notes are on the crystal's structure and ground state.", "Its volume ends 6% smaller than in the measured structure from which it began. The calculation leaves out thermal and zero-point expansion.", "In our tests on crystals of molecules, so narrow a gap in r²SCAN+rVV10 was typically 25 to 40% narrower than HSE06's, which may itself be too narrow."]}, "run_times": {"this_property": ["r²SCAN+rVV10 single point with electric field gradients (68 atoms, 72 k-points): 47 s on 16 vCPUs (Intel Xeon).", "r²SCAN+rVV10 single point (68 atoms, 72 k-points): 92 s on 16 vCPUs (Intel Xeon).", "Together these used 37 vCPU-minutes."]}}